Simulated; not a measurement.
{"formula": "MgCdS2", "space_group": "I4_1/amd", "property": "effective masses", "method": {"name": "r²SCAN without spin–orbit coupling or phonons, as the bare bands' conductivity masses, averaged over each edge's carriers at 300 K", "program": "The DFT code and BoltzTraP2 26.3.1", "known_error": "In our tests against HSE06 with spin–orbit coupling, r²SCAN's mean masses were 8% off for the electrons of 12 semiconductors and 13% off for the holes of nine, which were mostly too light."}, "notes": ["A carrier's mass is the harmonic mean over directions.", "The distance to the next band is the least at one k-point, among the states within 0.1 eV of the edge.", "Coordinates of k are in the reciprocal axes of the conventional cell.", "The remaining notes are on the crystal's structure and ground state.", "The gap in r²SCAN is typically 20 to 30% too narrow, by our tests."], "caution": "The crystal's structure or ground state is in some doubt; see the notes after the results.", "structure": {"origin_choice": 2, "cell": {"a": 5.338, "c": 10.713}, "sites": [["Mg", "4a", 0, 0.75, 0.125], ["Cd", "4b", 0, 0.25, 0.375], ["S", "8e", 0, 0.25, 0.1173]], "relaxed_in": "r²SCAN", "starting_structure": "a calculated one from the Alexandria database"}, "values": {"electron_mass_mₑ": 0.32, "electron_masses_by_direction_mₑ": {"in the ab plane": 0.27, "along c": 0.58}, "electron_density_of_states_mass_mₑ": 0.42, "effective_density_of_conduction_states_at_300_K_per_cm3": 6.9e+18, "conduction_bottom_at": "Γ", "distance_to_the_next_conduction_band_eV": 0.0, "hole_mass_mₑ": 0.61, "hole_masses_by_direction_mₑ": {"in the ab plane": 0.41, "along c": 49}, "hole_density_of_states_mass_mₑ": 3.3, "effective_density_of_valence_states_at_300_K_per_cm3": 1.5e+20, "valence_top_at": "near k = (0.48, 0.48, 0.36)", "distance_to_the_next_valence_band_eV": 0.0}, "ground_state": {"method": "r²SCAN", "program": "dft", "energy_above_hull_meV_per_atom": 61, "magnetic_order": "none"}, "notes_on_the_results": {"notes": ["The remaining notes are on the crystal's structure and ground state.", "Another structure of this formula, one built by analogy in space group P-4m2, lies 43 meV per atom below the crystal."]}, "run_times": {"this_property": ["r²SCAN single point with band energies, 2 runs (8 atoms, 75 k-points): 3 s (bands at 1 k-point) and 7 s (bands at 46 k-points) on 4 vCPUs.", "r²SCAN single point with band energies, 5 runs (8 atoms, 75 k-points): from 5 s (bands at 210 k-points) to 14 s (bands at 320 k-points) on 16 vCPUs, summing to 37 s.", "BoltzTraP2, band interpolation and Boltzmann transport (8 atoms, 4 bands, 698 irreducible k-points): 23 s on 4 vCPUs (AMD EPYC).", "Together these used 12 vCPU-minutes."]}}